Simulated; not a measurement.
{"formula": "Ba2PbThO6", "space_group": "P2_1/c", "property": "refractive index and optical absorption", "method": {"name": "r²SCAN by independent particles, moved to HSE06's gap, without excitons, local fields, phonons or spin–orbit coupling", "program": "dft", "known_error": "In our tests on 54 crystals with direct gaps over 1.2 eV, it missed the refractive index measured below the gap by 3% on average, while Abbe numbers were about a quarter too high, and absorption near the edge was often only half the measured."}, "notes": ["The onsets share the error of HSE06's gap. In our tests on 56 compounds of Tl, Pb or Bi, HSE06 without spin–orbit coupling missed the measured gap by 0.5 eV on average, and was usually too wide.", "The remaining notes are on the crystal's structure and ground state.", "The gap in r²SCAN is typically 20 to 30% too narrow, by our tests.", "With spin–orbit coupling a gap in r²SCAN is usually too narrow, so it needn't be nearer the real one than the gap without."], "caution": "Some of these results are doubtful; see the notes after them.", "values": {"refractive_index_at_long_wavelengths": 2.05, "electronic_permittivity": 4.2, "refractive_index_at_589_nm": 2.1, "refractive_index_at_589_nm_by_polarisation": {"along b": 2.1, "nearly perpendicular to the ab plane": 2.1, "at 9° from a": 2.12}, "birefringence_at_long_wavelengths": 0.017, "birefringence_at_589_nm": 0.018, "abbe_number": 25, "onset_of_direct_absorption_at_1_per_μm_eV": 4.28, "onset_above_band_gap_eV": 0.67, "onset_of_direct_absorption_at_10_per_μm_eV": 4.38, "direct_absorption_at_589_nm_per_μm": 0, "efficiency_of_an_ideal_solar_cell_0.5_μm_thick_by_direct_absorption_percent": 0.0}, "structure": {"cell": {"a": 6.233, "b": 6.219, "c": 10.745, "beta": 125.2}, "sites": [["Ba", "4e", 0.2424, 0.0192, 0.7488], ["Pb", "2a", 0, 0, 0], ["Th", "2d", 0.5, 0, 0.5], ["O", "4e", 0.18, 0.2294, 0.4617], ["O", "4e", 0.2294, 0.7203, 0.4611], ["O", "4e", 0.316, 0.0129, 0.244]], "relaxed_in": "r²SCAN", "starting_structure": "a calculated one from the Alexandria database"}, "ground_state": {"method": "r²SCAN", "program": "dft", "energy_above_hull_meV_per_atom": 22, "magnetic_order": "none"}, "notes_on_the_results": {"notes": ["Every transition is moved up by 1.02 eV, which makes the least direct gap 4.28 eV, as in HSE06. The band gap in HSE06 is 3.61 eV, and without phonons nothing is absorbed between the two.", "The transition across r²SCAN's least direct gap, at Γ, is allowed: its Kane energy 2|p|²/m is 1.19 eV, as a mean over polarisations. That is summed over the 2 transitions within about 0.03 eV of the lowest.", "The polarisations' onsets lie close together: their spread, from where one reaches 1 per μm to where all do, is 0.02 eV.", "Up to 11 eV, the mean ε₂, smoothed by 0.1 eV, has peaks of 3.5 at 4.7 eV and 7.3 at 8.3 eV.", "Spin–orbit coupling, which is left out, narrows the least direct gap by 0.08 eV, and may move the onsets by as much."]}, "run_times": {"this_property": ["HSE06 single point with band energies (20 atoms, 36 k-points, bands at 9 k-points): 69 s on 16 vCPUs (Intel Xeon).", "r²SCAN single point with independent-particle optics (20 atoms, 60 k-points, 30-point k-mesh for the optics, 195 bands, k·p interpolation between the k-points): 2.8 min on 4 vCPUs (Intel Xeon).", "r²SCAN single point with independent-particle optics (20 atoms, 60 k-points, 1 k-point for the optics, 78 empty bands): 64 s on 4 vCPUs (Intel Xeon).", "Together these used 34 vCPU-minutes."]}}